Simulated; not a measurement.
{"formula": "Y8BSe3S4", "space_group": "R-3m", "property": "orbital make-up of the electronic states", "method": {"name": "r²SCAN, with Löwdin's projections of the states", "program": "our DFT code", "known_error": "In our tests on 61 crystals, our DFT code and VASP agreed within 0.05 eV on a centre and 1 point on a share nine times in ten, but another choice of orbitals often changes a share by 10 to 60% of itself, and typically moves a centre by 0.1 eV, or by 0.3 for an early metal's d and 0.7 for a metal's p."}, "notes": ["Our DFT code projects the states on free atoms' orbitals, made orthogonal by Löwdin's method, and our own script averages over energy, so counts and shares are approximate.", "A shell's centre is the mean energy of the middle 80% of its filled states, over all its element's atoms, and its marks are the means around their 10% and 90% points. Its count includes its share of the bonds, so a formally empty shell has one too.", "Energies are from the Fermi level, and states are counted down to −17 eV. A shell may have gaps between its marks, so its centre is a mean and needn't be a level. Weight in a distant band can pull a mark far out, and the centre too.", "Densities of states are of both spins, and are converged to about 5%, except beside narrow peaks and in dips. Those at the Fermi level are averaged over about 0.1 eV, so beside a steep edge they take in its tail.", "The rest of the states lies in shells that aren't named, such as most elements' outer s, or in no orbital, as between the atoms. Most metals' empty p shells aren't projected on, so their neighbours' counts and shares take in part of that weight.", "The d shell of Y is wide enough to take in part of the neighbours' states, so its weight in the filled states and at the Fermi level can be too high.", "These states are calculated without spin–orbit coupling, which would split Se 4p."], "structure": {"cell": {"a": 7.976, "c": 19.314}, "sites": [["Y", "6c", 0, 0, 0.2436], ["Y", "18h", 0.152, 0.848, 0.0805], ["B", "3a", 0, 0, 0], ["Se", "9e", 0.5, 0, 0], ["S", "3b", 0, 0, 0.5], ["S", "9d", 0.5, 0, 0.5]], "relaxed_in": "r²SCAN", "starting_structure": "a calculated one from the Alexandria database"}, "values": {"filled_shells": {"Y 4d": {"electrons_per_atom": 2.1, "centre_eV": null, "lower_mark_eV": null, "upper_mark_eV": -0.4}, "B 2p": {"electrons_per_atom": 2.7, "centre_eV": -1.55, "lower_mark_eV": -2.1, "upper_mark_eV": -1.0}, "Se 4p": {"electrons_per_atom": 4.6, "centre_eV": -4.96, "lower_mark_eV": -6.2, "upper_mark_eV": -4.0}, "S 3p": {"electrons_per_atom": 4.7, "centre_eV": -5.21, "lower_mark_eV": -6.3, "upper_mark_eV": -4.0}}, "states_at_the_fermi_level_per_eV_per_atom": 0.27, "mean_states_per_eV_per_atom_in_ranges_from_the_fermi_level": {"−1.5 to 0 eV": 0.29, "−0.3 to 0 eV": 0.32, "0 to 0.3 eV": 0.34, "0 to 1.5 eV": 0.48}, "shares_at_the_fermi_level_percent": {"Y 4d": 83, "S 3p": 4, "Se 4p": 4, "B 2p": 2, "the rest": 6}, "states_at_the_fermi_level_per_eV_per_atom_of_its_element": {"Y 4d": 0.44, "B 2p": 0.083, "Se 4p": 0.058, "S 3p": 0.046}}, "ground_state": {"method": "r²SCAN", "program": "our DFT code", "energy_above_hull_meV_per_atom": 22, "magnetic_order": "none"}, "notes_on_the_results": {"notes": ["Part of Y 4d lies far down, among the s bands, which pull its lower mark down to −10.3 eV, and can pull its centre too, which comes out at −3.65 eV, so neither is given as a value.", "Within 1.5 eV of the Fermi level the density of states, per eV and atom and averaged over about 0.1 eV, is highest (0.90) at the lower end of that range. Within 1.5 eV of the Fermi level it is lowest (0.15) at −1.20 eV."]}, "run_times": {"this_property": ["Our DFT code, r²SCAN single point with density of states (16 atoms, 6×6×6 k-mesh, 10×10×10 k-mesh for the density of states): 31 s on 16 vCPUs (AMD EPYC)."]}}